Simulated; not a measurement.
{"formula": "Mg7Si8O22(O2)", "space_group": "C2/m", "property": "Seebeck coefficient against doping and temperature", "of": {"carriers": "holes"}, "method": {"name": "Boltzmann equation at a constant relaxation time, on HSE06's bands with spin–orbit coupling, as our own script fitted them to its levels and r²SCAN's", "program": "The DFT code and BoltzTraP2 26.3.1", "known_error": "In our only tests with gaps over 1 eV in r²SCAN, on three oxides and TiCoSb, whose gaps reach 2.2 eV, it fell short of all 14 measured coefficients, typically by a third. Our checks add no k-points between the lines that a note describes, so a value can occasionally be off by several times what they show, above all where many bands cross near an edge, as in a supercell."}, "notes": ["Each mass is that of one parabolic band with as many holes and the same conductivity or Seebeck coefficient.", "While one sign of carrier conducts, the coefficient depends on how the relaxation time changes with energy, and not on its length. The second set of values has scattering in proportion to the density of states, which in doped crystals missed measurements by more, nearly always falling short, and sometimes had the wrong sign.", "The highest power factor is sought among the dopings of 10¹⁷ to 10²¹ per cm³ that give the coefficient the carriers' own sign, and leave the Fermi level within 0.5 eV of the gap.", "Doping only moves the Fermi level in the static crystal's bands, which is crude at 10²¹ per cm³. Phonon drag and polarons are left out, and whether the crystal can be so doped or so heated isn't calculated.", "The remaining notes are on the crystal's structure and ground state.", "The gap in r²SCAN is typically 20 to 30% too narrow, by our tests."], "caution": "Some of these results are doubtful; see the notes after them.", "values": {"net_doping_per_cm3": [1e+18, 1e+19, 1e+20, 1e+21], "seebeck_coefficient_microvolt_per_K": {"300 K": [723, 525, 324, 106], "600 K": [723, 525, 325, 106], "900 K": [725, 526, 326, 109]}, "seebeck_coefficient_with_scattering_by_density_of_states_microvolt_per_K": {"300 K": [724, 526, 326, 107], "600 K": [724, 525, 325, 106], "900 K": [729, 531, 331, 116]}, "seebeck_coefficient_by_axis_microvolt_per_K": {"best conducting": {"300 K": [723, 525, 324, 106], "600 K": [723, 525, 325, 106], "900 K": [724, 526, 326, 108]}, "second": {"300 K": [null, null, null, null], "600 K": [null, null, null, null], "900 K": [null, null, null, null]}, "third": {"300 K": [null, null, null, null], "600 K": [null, null, null, null], "900 K": [null, null, null, null]}}, "conductivity_over_relaxation_time_1e18_per_ohm_m_s": {"300 K": [0.00012, 0.0012, 0.012, 0.094], "600 K": [6.1e-05, 0.00061, 0.006, 0.048], "900 K": [4.1e-05, 0.00041, 0.004, 0.032]}, "conductivity_over_relaxation_time_by_axis_1e18_per_ohm_m_s": {"best conducting": {"300 K": [0.00035, 0.0035, 0.035, 0.28], "600 K": [0.00018, 0.0018, 0.018, 0.14], "900 K": [0.00012, 0.0012, 0.012, 0.094]}, "second": {"300 K": [null, null, null, null], "600 K": [null, null, null, null], "900 K": [null, null, null, null]}, "third": {"300 K": [null, null, null, null], "600 K": [null, null, null, null], "900 K": [null, null, null, null]}}, "fermi_level_below_the_valence_band_top_eV": {"300 K": [-0.2, -0.14, -0.08, -0.02], "600 K": [-0.42, -0.3, -0.18, -0.05], "900 K": [-0.64, -0.46, -0.28, -0.08]}, "conductivity_mass_in_electron_masses": {"300 K": [230, 240, 240, 300], "600 K": [460, 460, 470, 590], "900 K": [680, 690, 700, 880]}, "seebeck_mass_in_electron_masses": {"300 K": [5.9, 5.9, 5.7, 3.9], "600 K": [3.0, 3.0, 2.9, 1.9], "900 K": [2.0, 2.0, 1.9, 1.3]}, "highest_power_factor_over_relaxation_time_1e10_W_per_m_K2_s": {"300 K": 0.17, "600 K": 0.089, "900 K": 0.061}, "doping_at_that_power_factor_per_cm3": {"300 K": 4e+20, "600 K": 4e+20, "900 K": 4e+20}, "seebeck_coefficient_at_that_power_factor_microvolt_per_K": {"300 K": 210, "600 K": 207, "900 K": 205}, "gap_of_these_bands_eV": 5.68}, "structure": {"cell": {"a": 9.611, "b": 18.12, "c": 5.268, "beta": 100.28}, "sites": [["Mg", "2a", 0, 0, 0], ["Mg", "4g", 0, 0.1799, 0], ["Mg", "4h", 0, 0.0999, 0.5], ["Mg", "4h", 0, 0.2638, 0.5], ["Si", "8j", 0.2062, 0.3288, 0.2451], ["Si", "8j", 0.2179, 0.4155, 0.7543], ["O", "4i", 0.0673, 0, 0.6089], ["O", "4i", 0.3351, 0, 0.2918], ["O", "8j", 0.1119, 0.0896, 0.1893], ["O", "8j", 0.1178, 0.254, 0.2207], ["O", "8j", 0.1221, 0.1786, 0.7038], ["O", "8j", 0.1526, 0.3654, 0.5018], ["O", "8j", 0.157, 0.3822, -0.0025]], "relaxed_in": "r²SCAN", "starting_structure": "a calculated one from the Alexandria database"}, "ground_state": {"method": "r²SCAN", "program": "dft", "energy_above_hull_meV_per_atom": 50, "magnetic_order": "none"}, "notes_on_the_results": {"notes": ["The holes are so heavy that they may hop rather than move in bands, which the calculation assumes.", "The bands are r²SCAN's, corrected by a fit to HSE06's own levels at 36 k-points. Near the edges the fit misses a point that is left out of it by about 5 meV, on average.", "The bands have a gap of 5.68 eV, against a gap of 4.03 eV in r²SCAN with spin–orbit coupling.", "Within 0.3 eV of their top, the valence bands have maxima at the zone-boundary point k = (0, 1, 0) (one valley). Here k is in the reciprocal axes of the conventional cell. Valleys with a barrier of under 15 meV between them count as one. Where two bands cross, the interpolation can make the crossing look like a valley.", "The sums count the calculated bands' states within 1.2 eV of the band edges, with BoltzTraP2's limit on the Fermi function's argument (fd._FD_XMAX) set to 60. For the second set, our script finds the mean squared velocity at each energy in bins of 0.005 meV, on up to eight randomly shifted k-meshes.", "BoltzTraP2 interpolated the bands from 182 k-points that symmetry leaves distinct, and misses further points near the edges by about 1 meV. The crystal's lattice planes lie up to 9.1 Å apart, so each k-point near a band edge was put on a line of 12 across the zone, at right angles to those planes. As a check, the sums were repeated with lines of half as many, and with a Fourier series that is smoother from one line to the next, each time with other random shifts. That changes the given tables of Seebeck coefficients and conductivities by 2% or less, with a coefficient's size taken as at least 86 μV/K and at most 500. The values along an axis are null wherever it conducts under 2% as well as the best, since the fit's errors of a few meV can exceed the bands' own dispersion along it.", "The values without an axis are for grains of all orientations side by side. In so low a symmetry the axes are the conductivity's principal ones, which are found anew at each doping and temperature. It can conduct under 5% as well along the second and along the third as it does at best, so the coefficient there is of little use."]}, "run_times": {"this_property": ["r²SCAN+SOC single point with band energies, 4 runs (39 atoms, 24 k-points): from 24 s (bands at 6 k-points) to 63 s (bands at 36 k-points) on 16 vCPUs, summing to 2.7 min.", "Gaussian-process model of a hybrid's correction to the bands, 3 runs: 1 s each on 4 vCPUs (AMD EPYC), summing to 3 s.", "HSE06+SOC single point with band energies, 5 runs (39 atoms, 12 k-points, bands at 6 k-points, light settings): 72 s to 2.2 min each on 32 vCPUs (AMD EPYC), summing to 8.4 min.", "r²SCAN+SOC single point with band energies, 2 runs (39 atoms, 24 k-points, bands at 66 k-points): 78 to 88 s each on 16 vCPUs (Intel Xeon).", "BoltzTraP2, band interpolation and Boltzmann transport, 3 runs (39 atoms, 8 bands): from 9 s (182 irreducible k-points) to 11 s (99 irreducible k-points) on 4 vCPUs (AMD EPYC), summing to 30 s.", "BoltzTraP2, band interpolation and search for valleys (39 atoms, 8 bands, 56 irreducible k-points): 2 s on 4 vCPUs (AMD EPYC).", "Together these used 6.0 vCPU-hours."]}}